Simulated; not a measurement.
{"material": "monolayer ZrSe₂ on TiN(110)", "family": "contacts to monolayer semiconductors", "design": {"channel": "ZrSe2", "contact": "TiN", "face": "(110)"}, "system": "monolayer ZrSe₂ on TiN(110)", "channel": "ZrSe₂", "contact": "TiN", "contact_structure": "rock salt", "contact_face": "(110)", "method": "One unstrained sheet on a slab of the contact, relaxed in r²SCAN+rVV10 by our DFT code, with 0.1 eV of Gaussian smearing, from a structure that the learned potential PET-MAD had chosen and relaxed. The free sheet's HSE06 band edges, with spin–orbit shifts from r²SCAN in VASP, are placed by the electrostatic potential at the sheet's innermost atoms. The values are the cells' weighted mean.", "check_against_measurements": {"summary": "Against published spectra of 18 monolayers on clean conductors (such as those of Bruix et al.), hole barriers were 0.20 eV off (root mean square, and 0.64 at worst), and the change from one channel to another 0.13 eV off, while three monolayer transistors' electron barriers (Xing et al. and Liu et al.) were 0.16 to 0.63 eV under the calculated ones. The change from one contact to another is much less sure: in those spectra it was 0.23 eV off, no better than predicting no change (0.20), and in devices, mostly of thicker flakes that were calculated as one sheet, it was 0.34 eV off against 0.42, a gain that rests on one laboratory's series, with only 5 of 14 large calculated changes measured at half their size or more. One more measured contact gave no result, as its relaxation didn't settle. A later comparison, with one spectrum each of MoSSe, WSSe, PtTe₂, phosphorene, arsenene and PbI₂ (such as that of Sakano et al.), was worse: their hole barriers were 0.38 eV off (0.73 for phosphorene), and a change of channel 0.41 eV, against 0.73 for predicting none. Beyond those, only the dichalcogenides of Mo and W, PtSe₂, InSe and GaSe were compared. The other properties, the metallic compounds and most of the other contacts weren't.", "properties": {"electron barrier": {"bar": "missed, with an error of 0.23 eV in a change of contact in spectra, against 0.20 for predicting no change, though it met the bar in devices and, over all the spectra, for a change of channel", "least_change_taken_as_resolved": "0.45 eV"}, "hole barrier": {"bar": "missed, with an error of 0.23 eV in a change of contact in spectra, against 0.20 for predicting no change, though it met the bar in devices and, over all the spectra, for a change of channel", "least_change_taken_as_resolved": "0.45 eV"}}, "failed": {"a barrier's change between two contacts, against spectra": "an error in a change of 0.23 eV, against a bar of 0.40 and 0.20 for predicting no change, though it beat that against devices"}}, "limits": "This is an ideal, clean and static contact to an undoped sheet, unlike a metal that is evaporated straight onto one. The free sheet's edges are moved rigidly, which leaves out the contact's screening of the gap and the mixing of their states. Barriers read from transistors can be far lower. Only pure Fe, Co and Ni have spin, and no charge density wave is looked for. The sheet can shift one thin slab's work function by up to about 0.3 eV.", "caution": "Some of these results are doubtful; see the notes after them.", "definitions": "The electron barrier is the sheet's conduction edge less the Fermi level, and the hole barrier the Fermi level less its valence edge. The spacing is between the two facing planes of atoms. The work of separation parts the two without letting either relax.", "free_sheet": {"structure": "1T", "lattice_A": [3.792, 3.792], "ionisation_energy_eV": 6.015, "electron_affinity_eV": 4.972}, "values": {"electron_barrier_eV": 0.205, "hole_barrier_eV": 0.837, "work_function_of_slab_underside_eV": 3.071, "vacuum_level_change_on_adding_sheet_eV": 1.91, "rigid_work_of_separation_J_per_m2": 1.549, "spacing_between_outer_planes_A": 2.504}, "cells": [{"contact_thickness": "6 planes", "contact_strains": [0.0208, -0.0333], "area_A2": 99.64, "weight": 0.5, "values": {"electron_barrier_eV": 0.203, "hole_barrier_eV": 0.84, "work_function_of_slab_underside_eV": 3.035, "vacuum_level_change_on_adding_sheet_eV": 1.944, "rigid_work_of_separation_J_per_m2": 1.536, "spacing_between_outer_planes_A": 2.509}, "largest_force_eV_per_A": 0.017, "structure_from_learned_potential": {"cell_A": [[-1.896, 9.853, 0.0], [-9.481, -3.284, 0.0], [0.0, 0.0, 27.211]], "symbols": ["Zr", "Se", "Se", "Zr", "Se", "Se", "Zr", "Se", "Se", "Zr", "Se", "Se", "Zr", "Se", "Se", "Zr", "Se", "Se", "Zr", "Se", "Se", "Zr", "Se", "Se", "Ti", "Ti", "Ti", "Ti", "Ti", "Ti", "Ti", "Ti", "N", "N", "N", "N", "N", "N", "N", "N", "Ti", "Ti", "Ti", "Ti", "Ti", "Ti", "Ti", "Ti", "N", "N", "N", "N", "N", "N", "N", "N", "Ti", "Ti", "Ti", "Ti", "Ti", "Ti", "Ti", "Ti", "N", "N", "N", "N", "N", "N", "N", "N", "Ti", "Ti", "Ti", "Ti", "Ti", "Ti", "Ti", "Ti", "N", "N", "N", "N", "N", "N", "N", "N", "Ti", "Ti", "Ti", "Ti", "Ti", "Ti", "Ti", "Ti", "N", "N", "N", "N", "N", "N", "N", "N", "Ti", "Ti", "Ti", "Ti", "Ti", "Ti", "Ti", "Ti", "N", "N", "N", "N", "N", "N", "N", "N"], "positions_A": [[-12.262, 6.162, 18.488], [-12.157, 8.215, 20.211], [-10.44, 7.364, 16.822], [-13.995, 9.397, 18.699], [-14.05, 11.671, 20.099], [-12.102, 10.488, 17.062], [-8.46, 6.084, 18.367], [-8.387, 8.155, 20.103], [-6.537, 7.13, 16.762], [-10.279, 9.416, 18.691], [-10.232, 11.653, 20.178], [-8.454, 10.463, 17.037], [-12.079, 12.676, 18.542], [-12.193, 14.912, 19.989], [-10.107, 13.687, 16.768], [-4.571, 6.073, 18.467], [-4.606, 8.248, 20.03], [-2.636, 7.214, 16.893], [-6.58, 9.376, 18.579], [-6.477, 11.54, 20.187], [-4.751, 10.539, 16.992], [-8.289, 12.634, 18.578], [-8.416, 14.92, 19.963], [-6.298, 13.67, 16.929], [-4.727, -1.686, 14.357], [-8.689, -0.473, 14.469], [0.015, 0.027, 14.391], [-4.036, 1.232, 14.406], [-8.084, 2.511, 14.391], [-3.346, 4.096, 14.383], [-7.373, 5.349, 14.503], [-2.609, 6.989, 14.326], [-1.378, 3.491, 14.389], [-5.38, 4.741, 14.372], [-6.022, 1.851, 14.401], [-10.095, 3.069, 14.375], [-4.602, 7.598, 14.362], [-9.336, 5.933, 14.376], [-1.946, 0.594, 14.364], [-6.74, -1.037, 14.407], [-4.995, 6.155, 13.062], [-7.102, -2.468, 13.054], [-9.706, 4.516, 13.059], [-2.363, -0.815, 13.055], [-6.4, 0.419, 13.072], [-1.649, 2.06, 13.073], [-5.701, 3.284, 13.065], [-0.946, 4.908, 13.075], [-9.112, -1.839, 13.03], [-3.678, 2.662, 13.041], [-4.375, -0.193, 13.036], [-8.416, 1.013, 13.054], [-2.973, 5.531, 13.023], [-7.706, 3.904, 13.025], [-2.242, 8.422, 13.011], [-6.994, 6.766, 13.01], [-3.318, 4.105, 11.498], [-7.348, 5.337, 11.498], [-8.059, 2.463, 11.498], [-2.607, 6.979, 11.498], [-4.74, -1.642, 11.498], [0.0, 0.0, 11.498], [-4.029, 1.232, 11.498], [-8.77, -0.41, 11.498], [-9.362, 5.953, 11.468], [-2.015, 0.616, 11.468], [-4.622, 7.595, 11.468], [-6.755, -1.026, 11.468], [-1.304, 3.49, 11.468], [-6.044, 1.847, 11.468], [-10.073, 3.079, 11.468], [-5.333, 4.721, 11.468], [-1.659, 2.053, 9.952], [-5.688, 3.284, 9.952], [-6.4, 0.41, 9.952], [-0.948, 4.926, 9.952], [-4.977, 6.158, 9.952], [-9.718, 4.516, 9.952], [-2.37, -0.821, 9.952], [-7.111, -2.463, 9.952], [-7.703, 3.9, 9.992], [-2.252, 8.416, 9.992], [-2.963, 5.542, 9.992], [-6.992, 6.774, 9.992], [-9.125, -1.847, 9.992], [-4.385, -0.205, 9.992], [-8.414, 1.026, 9.992], [-3.674, 2.668, 9.992], [0.0, 0.0, 8.409], [-4.029, 1.232, 8.409], [-4.74, -1.642, 8.409], [-8.77, -0.41, 8.409], [-3.318, 4.105, 8.409], [-8.059, 2.463, 8.409], [-2.607, 6.979, 8.409], [-7.348, 5.337, 8.409], [-6.044, 1.847, 8.454], [-10.073, 3.079, 8.454], [-1.304, 3.49, 8.454], [-5.333, 4.721, 8.454], [-9.362, 5.953, 8.454], [-4.622, 7.595, 8.454], [-6.755, -1.026, 8.454], [-2.015, 0.616, 8.454], [-9.718, 4.516, 7.153], [-2.37, -0.821, 7.153], [-4.977, 6.158, 7.153], [-7.111, -2.463, 7.153], [-1.659, 2.053, 7.153], [-6.4, 0.41, 7.153], [-0.948, 4.926, 7.153], [-5.688, 3.284, 7.153], [-4.385, -0.205, 7.0], [-8.414, 1.026, 7.0], [-9.125, -1.847, 7.0], [-3.674, 2.668, 7.0], [-7.703, 3.9, 7.0], [-2.963, 5.542, 7.0], [-6.992, 6.774, 7.0], [-2.252, 8.416, 7.0]]}, "structure_after_dft": {"cell_A": [[-1.896, 9.853, 0.0], [-9.481, -3.284, 0.0], [0.0, 0.0, 27.211]], "symbols": ["Zr", "Se", "Se", "Zr", "Se", "Se", "Zr", "Se", "Se", "Zr", "Se", "Se", "Zr", "Se", "Se", "Zr", "Se", "Se", "Zr", "Se", "Se", "Zr", "Se", "Se", "Ti", "Ti", "Ti", "Ti", "Ti", "Ti", "Ti", "Ti", "N", "N", "N", "N", "N", "N", "N", "N", "Ti", "Ti", "Ti", "Ti", "Ti", "Ti", "Ti", "Ti", "N", "N", "N", "N", "N", "N", "N", "N", "Ti", "Ti", "Ti", "Ti", "Ti", "Ti", "Ti", "Ti", "N", "N", "N", "N", "N", "N", "N", "N", "Ti", "Ti", "Ti", "Ti", "Ti", "Ti", "Ti", "Ti", "N", "N", "N", "N", "N", "N", "N", "N", "Ti", "Ti", "Ti", "Ti", "Ti", "Ti", "Ti", "Ti", "N", "N", "N", "N", "N", "N", "N", "N", "Ti", "Ti", "Ti", "Ti", "Ti", "Ti", "Ti", "Ti", "N", "N", "N", "N", "N", "N", "N", "N"], "positions_A": [[-12.576, 6.192, 18.433], [-12.478, 8.228, 20.178], [-10.686, 7.405, 16.812], [-14.378, 9.472, 18.784], [-14.369, 11.737, 20.187], [-12.54, 10.558, 17.134], [-8.699, 6.114, 18.361], [-8.679, 8.256, 19.991], [-6.772, 7.14, 16.74], [-10.642, 9.49, 18.658], [-10.531, 11.67, 20.186], [-8.902, 10.555, 16.918], [-12.406, 12.719, 18.611], [-12.489, 15.008, 19.96], [-10.443, 13.749, 16.798], [-4.863, 6.132, 18.491], [-4.956, 8.357, 19.948], [-2.91, 7.202, 16.914], [-6.916, 9.444, 18.37], [-6.834, 11.504, 20.14], [-5.008, 10.655, 16.937], [-8.614, 12.688, 18.547], [-8.707, 14.959, 19.977], [-6.629, 13.733, 16.985], [-4.716, -1.66, 14.386], [-8.688, -0.449, 14.464], [-0.001, 0.013, 14.402], [-4.023, 1.23, 14.408], [-8.052, 2.477, 14.442], [-3.364, 4.102, 14.44], [-7.388, 5.352, 14.464], [-2.621, 6.983, 14.367], [-1.327, 3.482, 14.37], [-5.371, 4.744, 14.364], [-6.008, 1.857, 14.393], [-10.111, 3.068, 14.375], [-4.631, 7.605, 14.358], [-9.363, 5.943, 14.369], [-1.961, 0.6, 14.348], [-6.751, -1.029, 14.387], [-4.998, 6.156, 13.065], [-7.099, -2.472, 13.058], [-9.715, 4.506, 13.071], [-2.37, -0.816, 13.058], [-6.393, 0.418, 13.071], [-1.648, 2.063, 13.086], [-5.705, 3.29, 13.073], [-0.94, 4.906, 13.105], [-9.112, -1.845, 13.038], [-3.676, 2.673, 13.038], [-4.379, -0.187, 13.02], [-8.406, 1.02, 13.055], [-2.973, 5.527, 13.031], [-7.713, 3.897, 13.045], [-2.249, 8.411, 13.011], [-6.998, 6.77, 13.032], [-3.318, 4.105, 11.526], [-7.348, 5.337, 11.526], [-8.059, 2.463, 11.526], [-2.607, 6.979, 11.526], [-4.74, -1.642, 11.526], [0.0, 0.0, 11.526], [-4.029, 1.232, 11.526], [-8.77, -0.41, 11.526], [-9.362, 5.953, 11.478], [-2.015, 0.616, 11.478], [-4.622, 7.595, 11.478], [-6.755, -1.026, 11.478], [-1.304, 3.49, 11.478], [-6.044, 1.847, 11.478], [-10.073, 3.079, 11.478], [-5.333, 4.721, 11.478], [-1.659, 2.053, 9.973], [-5.688, 3.284, 9.973], [-6.4, 0.41, 9.973], [-0.948, 4.926, 9.973], [-4.977, 6.158, 9.973], [-9.718, 4.516, 9.973], [-2.37, -0.821, 9.973], [-7.111, -2.463, 9.973], [-7.703, 3.9, 10.004], [-2.252, 8.416, 10.004], [-2.963, 5.542, 10.004], [-6.992, 6.774, 10.004], [-9.125, -1.847, 10.004], [-4.385, -0.205, 10.004], [-8.414, 1.026, 10.004], [-3.674, 2.668, 10.004], [0.0, 0.0, 8.41], [-4.029, 1.232, 8.41], [-4.74, -1.642, 8.41], [-8.77, -0.41, 8.41], [-3.318, 4.105, 8.41], [-8.059, 2.463, 8.41], [-2.607, 6.979, 8.41], [-7.348, 5.337, 8.41], [-6.044, 1.847, 8.479], [-10.073, 3.079, 8.479], [-1.304, 3.49, 8.479], [-5.333, 4.721, 8.479], [-9.362, 5.953, 8.479], [-4.622, 7.595, 8.479], [-6.755, -1.026, 8.479], [-2.015, 0.616, 8.479], [-9.718, 4.516, 7.159], [-2.37, -0.821, 7.159], [-4.977, 6.158, 7.159], [-7.111, -2.463, 7.159], [-1.659, 2.053, 7.159], [-6.4, 0.41, 7.159], [-0.948, 4.926, 7.159], [-5.688, 3.284, 7.159], [-4.385, -0.205, 7.025], [-8.414, 1.026, 7.025], [-9.125, -1.847, 7.025], [-3.674, 2.668, 7.025], [-7.703, 3.9, 7.025], [-2.963, 5.542, 7.025], [-6.992, 6.774, 7.025], [-2.252, 8.416, 7.025]]}}, {"contact_thickness": "7 planes", "contact_strains": [0.0208, -0.0333], "area_A2": 99.64, "weight": 0.5, "values": {"electron_barrier_eV": 0.208, "hole_barrier_eV": 0.834, "work_function_of_slab_underside_eV": 3.106, "vacuum_level_change_on_adding_sheet_eV": 1.876, "rigid_work_of_separation_J_per_m2": 1.561, "spacing_between_outer_planes_A": 2.499}, "largest_force_eV_per_A": 0.02, "structure_from_learned_potential": {"cell_A": [[-1.896, 9.853, 0.0], [-9.481, -3.284, 0.0], [0.0, 0.0, 28.717]], "symbols": ["Zr", "Se", "Se", "Zr", "Se", "Se", "Zr", "Se", "Se", "Zr", "Se", "Se", "Zr", "Se", "Se", "Zr", "Se", "Se", "Zr", "Se", "Se", "Zr", "Se", "Se", "Ti", "Ti", "Ti", "Ti", "Ti", "Ti", "Ti", "Ti", "N", "N", "N", "N", "N", "N", "N", "N", "Ti", "Ti", "Ti", "Ti", "Ti", "Ti", "Ti", "Ti", "N", "N", "N", "N", "N", "N", "N", "N", "Ti", "Ti", "Ti", "Ti", "Ti", "Ti", "Ti", "Ti", "N", "N", "N", "N", "N", "N", "N", "N", "Ti", "Ti", "Ti", "Ti", "Ti", "Ti", "Ti", "Ti", "N", "N", "N", "N", "N", "N", "N", "N", "Ti", "Ti", "Ti", "Ti", "Ti", "Ti", "Ti", "Ti", "N", "N", "N", "N", "N", "N", "N", "N", "Ti", "Ti", "Ti", "Ti", "Ti", "Ti", "Ti", "Ti", "N", "N", "N", "N", "N", "N", "N", "N", "Ti", "Ti", "Ti", "Ti", "Ti", "Ti", "Ti", "Ti", "N", "N", "N", "N", "N", "N", "N", "N"], "positions_A": [[-14.709, 6.516, 20.205], [-14.766, 8.788, 21.61], [-12.817, 7.605, 18.569], [-16.666, 9.76, 19.981], [-16.698, 11.937, 21.542], [-14.731, 10.896, 18.404], [-10.996, 6.533, 20.201], [-10.949, 8.77, 21.69], [-9.17, 7.584, 18.55], [-12.796, 9.792, 20.053], [-12.912, 12.03, 21.497], [-10.819, 10.806, 18.28], [-14.876, 13.131, 19.994], [-14.771, 15.184, 21.718], [-13.05, 14.334, 18.332], [-7.297, 6.496, 20.092], [-7.189, 8.66, 21.698], [-5.47, 7.656, 18.498], [-9.005, 9.754, 20.094], [-9.133, 12.04, 21.478], [-7.015, 10.791, 18.441], [-11.071, 13.054, 19.878], [-11.0, 15.126, 21.614], [-9.149, 14.104, 18.272], [-4.753, -1.641, 15.92], [-8.797, -0.364, 15.903], [0.094, -0.067, 15.991], [-4.061, 1.222, 15.897], [-8.087, 2.477, 16.02], [-3.32, 4.116, 15.838], [-7.333, 5.292, 15.87], [-2.591, 7.008, 15.904], [-1.327, 3.48, 15.886], [-5.314, 4.725, 15.873], [-6.091, 1.867, 15.883], [-10.045, 3.059, 15.887], [-4.551, 7.574, 15.876], [-9.348, 5.942, 15.92], [-2.096, 0.62, 15.901], [-6.733, -1.024, 15.914], [-4.97, 6.165, 14.564], [-7.112, -2.454, 14.576], [-9.708, 4.51, 14.559], [-2.359, -0.812, 14.582], [-6.414, 0.411, 14.572], [-1.659, 2.034, 14.584], [-5.707, 3.282, 14.571], [-0.936, 4.927, 14.567], [-9.129, -1.862, 14.571], [-3.686, 2.657, 14.538], [-4.39, -0.212, 14.556], [-8.418, 1.031, 14.541], [-2.952, 5.549, 14.526], [-7.705, 3.891, 14.526], [-2.237, 8.426, 14.545], [-6.983, 6.786, 14.551], [-3.318, 4.105, 13.013], [-7.348, 5.337, 13.013], [-8.059, 2.463, 13.013], [-2.607, 6.979, 13.013], [-4.74, -1.642, 13.013], [0.0, 0.0, 13.013], [-4.029, 1.232, 13.013], [-8.77, -0.41, 13.013], [-9.362, 5.953, 12.978], [-2.015, 0.616, 12.978], [-4.622, 7.595, 12.978], [-6.755, -1.026, 12.978], [-1.304, 3.49, 12.978], [-6.044, 1.847, 12.978], [-10.073, 3.079, 12.978], [-5.333, 4.721, 12.978], [-1.659, 2.053, 11.483], [-5.688, 3.284, 11.483], [-6.4, 0.41, 11.483], [-0.948, 4.926, 11.483], [-4.977, 6.158, 11.483], [-9.718, 4.516, 11.483], [-2.37, -0.821, 11.483], [-7.111, -2.463, 11.483], [-7.703, 3.9, 11.487], [-2.252, 8.416, 11.487], [-2.963, 5.542, 11.487], [-6.992, 6.774, 11.487], [-9.125, -1.847, 11.487], [-4.385, -0.205, 11.487], [-8.414, 1.026, 11.487], [-3.674, 2.668, 11.487], [0.0, 0.0, 9.958], [-4.029, 1.232, 9.958], [-4.74, -1.642, 9.958], [-8.77, -0.41, 9.958], [-3.318, 4.105, 9.958], [-8.059, 2.463, 9.958], [-2.607, 6.979, 9.958], [-7.348, 5.337, 9.958], [-6.044, 1.847, 9.993], [-10.073, 3.079, 9.993], [-1.304, 3.49, 9.993], [-5.333, 4.721, 9.993], [-9.362, 5.953, 9.993], [-4.622, 7.595, 9.993], [-6.755, -1.026, 9.993], [-2.015, 0.616, 9.993], [-9.718, 4.516, 8.41], [-2.37, -0.821, 8.41], [-4.977, 6.158, 8.41], [-7.111, -2.463, 8.41], [-1.659, 2.053, 8.41], [-6.4, 0.41, 8.41], [-0.948, 4.926, 8.41], [-5.688, 3.284, 8.41], [-4.385, -0.205, 8.454], [-8.414, 1.026, 8.454], [-9.125, -1.847, 8.454], [-3.674, 2.668, 8.454], [-7.703, 3.9, 8.454], [-2.963, 5.542, 8.454], [-6.992, 6.774, 8.454], [-2.252, 8.416, 8.454], [-8.059, 2.463, 7.154], [-2.607, 6.979, 7.154], [-3.318, 4.105, 7.154], [-7.348, 5.337, 7.154], [-9.481, -3.284, 7.154], [-4.74, -1.642, 7.154], [-8.77, -0.41, 7.154], [-4.029, 1.232, 7.154], [-4.622, 7.595, 7.0], [-6.755, -1.026, 7.0], [-9.362, 5.953, 7.0], [-2.015, 0.616, 7.0], [-6.044, 1.847, 7.0], [-1.304, 3.49, 7.0], [-5.333, 4.721, 7.0], [-10.073, 3.079, 7.0]]}, "structure_after_dft": {"cell_A": [[-1.896, 9.853, 0.0], [-9.481, -3.284, 0.0], [0.0, 0.0, 28.717]], "symbols": ["Zr", "Se", "Se", "Zr", "Se", "Se", "Zr", "Se", "Se", "Zr", "Se", "Se", "Zr", "Se", "Se", "Zr", "Se", "Se", "Zr", "Se", "Se", "Zr", "Se", "Se", "Ti", "Ti", "Ti", "Ti", "Ti", "Ti", "Ti", "Ti", "N", "N", "N", "N", "N", "N", "N", "N", "Ti", "Ti", "Ti", "Ti", "Ti", "Ti", "Ti", "Ti", "N", "N", "N", "N", "N", "N", "N", "N", "Ti", "Ti", "Ti", "Ti", "Ti", "Ti", "Ti", "Ti", "N", "N", "N", "N", "N", "N", "N", "N", "Ti", "Ti", "Ti", "Ti", "Ti", "Ti", "Ti", "Ti", "N", "N", "N", "N", "N", "N", "N", "N", "Ti", "Ti", "Ti", "Ti", "Ti", "Ti", "Ti", "Ti", "N", "N", "N", "N", "N", "N", "N", "N", "Ti", "Ti", "Ti", "Ti", "Ti", "Ti", "Ti", "Ti", "N", "N", "N", "N", "N", "N", "N", "N", "Ti", "Ti", "Ti", "Ti", "Ti", "Ti", "Ti", "Ti", "N", "N", "N", "N", "N", "N", "N", "N"], "positions_A": [[-15.119, 6.59, 20.283], [-15.108, 8.852, 21.696], [-13.289, 7.685, 18.63], [-16.975, 9.819, 19.998], [-17.074, 12.05, 21.445], [-15.025, 10.888, 18.417], [-11.386, 6.612, 20.147], [-11.269, 8.786, 21.683], [-9.651, 7.679, 18.398], [-13.149, 9.84, 20.12], [-13.226, 12.132, 21.461], [-11.184, 10.873, 18.298], [-15.208, 13.165, 19.931], [-15.113, 15.202, 21.675], [-13.314, 14.378, 18.311], [-7.654, 6.564, 19.86], [-7.577, 8.621, 21.632], [-5.744, 7.774, 18.43], [-9.357, 9.807, 20.041], [-9.445, 12.074, 21.48], [-7.37, 10.856, 18.486], [-11.328, 13.088, 19.863], [-11.316, 15.234, 21.483], [-9.398, 14.11, 18.24], [-4.748, -1.64, 15.92], [-8.751, -0.404, 15.962], [0.099, -0.039, 15.987], [-4.071, 1.226, 15.958], [-8.108, 2.479, 15.978], [-3.328, 4.108, 15.877], [-7.32, 5.317, 15.896], [-2.612, 6.993, 15.909], [-1.346, 3.479, 15.872], [-5.35, 4.731, 15.856], [-6.084, 1.869, 15.86], [-10.07, 3.069, 15.868], [-4.565, 7.58, 15.846], [-9.359, 5.95, 15.886], [-2.041, 0.61, 15.865], [-6.717, -1.015, 15.892], [-4.976, 6.162, 14.552], [-7.106, -2.457, 14.553], [-9.709, 4.508, 14.547], [-2.357, -0.81, 14.585], [-6.414, 0.418, 14.564], [-1.651, 2.034, 14.602], [-5.708, 3.279, 14.56], [-0.946, 4.917, 14.564], [-9.116, -1.854, 14.567], [-3.684, 2.653, 14.542], [-4.387, -0.2, 14.548], [-8.423, 1.022, 14.555], [-2.961, 5.537, 14.521], [-7.709, 3.896, 14.541], [-2.238, 8.42, 14.548], [-6.985, 6.791, 14.531], [-3.318, 4.105, 13.032], [-7.348, 5.337, 13.032], [-8.059, 2.463, 13.032], [-2.607, 6.979, 13.032], [-4.74, -1.642, 13.032], [0.0, 0.0, 13.032], [-4.029, 1.232, 13.032], [-8.77, -0.41, 13.032], [-9.362, 5.953, 12.979], [-2.015, 0.616, 12.979], [-4.622, 7.595, 12.979], [-6.755, -1.026, 12.979], [-1.304, 3.49, 12.979], [-6.044, 1.847, 12.979], [-10.073, 3.079, 12.979], [-5.333, 4.721, 12.979], [-1.659, 2.053, 11.498], [-5.688, 3.284, 11.498], [-6.4, 0.41, 11.498], [-0.948, 4.926, 11.498], [-4.977, 6.158, 11.498], [-9.718, 4.516, 11.498], [-2.37, -0.821, 11.498], [-7.111, -2.463, 11.498], [-7.703, 3.9, 11.499], [-2.252, 8.416, 11.499], [-2.963, 5.542, 11.499], [-6.992, 6.774, 11.499], [-9.125, -1.847, 11.499], [-4.385, -0.205, 11.499], [-8.414, 1.026, 11.499], [-3.674, 2.668, 11.499], [0.0, 0.0, 9.98], [-4.029, 1.232, 9.98], [-4.74, -1.642, 9.98], [-8.77, -0.41, 9.98], [-3.318, 4.105, 9.98], [-8.059, 2.463, 9.98], [-2.607, 6.979, 9.98], [-7.348, 5.337, 9.98], [-6.044, 1.847, 10.009], [-10.073, 3.079, 10.009], [-1.304, 3.49, 10.009], [-5.333, 4.721, 10.009], [-9.362, 5.953, 10.009], [-4.622, 7.595, 10.009], [-6.755, -1.026, 10.009], [-2.015, 0.616, 10.009], [-9.718, 4.516, 8.421], [-2.37, -0.821, 8.421], [-4.977, 6.158, 8.421], [-7.111, -2.463, 8.421], [-1.659, 2.053, 8.421], [-6.4, 0.41, 8.421], [-0.948, 4.926, 8.421], [-5.688, 3.284, 8.421], [-4.385, -0.205, 8.478], [-8.414, 1.026, 8.478], [-9.125, -1.847, 8.478], [-3.674, 2.668, 8.478], [-7.703, 3.9, 8.478], [-2.963, 5.542, 8.478], [-6.992, 6.774, 8.478], [-2.252, 8.416, 8.478], [-8.059, 2.463, 7.162], [-2.607, 6.979, 7.162], [-3.318, 4.105, 7.162], [-7.348, 5.337, 7.162], [-9.481, -3.284, 7.162], [-4.74, -1.642, 7.162], [-8.77, -0.41, 7.162], [-4.029, 1.232, 7.162], [-4.622, 7.595, 7.03], [-6.755, -1.026, 7.03], [-9.362, 5.953, 7.03], [-2.015, 0.616, 7.03], [-6.044, 1.847, 7.03], [-1.304, 3.49, 7.03], [-5.333, 4.721, 7.03], [-10.073, 3.079, 7.03]]}}], "notes_on_the_results": {"notes": ["in the slab's own method the sheet's conduction edge lies at +0.03 eV from the Fermi level, so with 0.1 eV of smearing electrons enter that band and hold the Fermi level there; the electron barrier uses HSE06's edge with its spin–orbit shift, which lies at +0.18 eV from that one", "the sheet is chemically bound, by over 1 J/m², so mixed states may lie in its gap, and the barriers only say where the free sheet's edges would lie"]}, "run_times": ["starting structure from the learned potential PET-MAD, 2 runs (120 to 136 atoms): 43 to 126 s each on 16 vCPUs (AMD EPYC, Intel Xeon).", "r²SCAN+rVV10 relaxation in our DFT code, 2 runs (120 to 136 atoms): 620 to 697 s each on 60 vCPUs (AMD EPYC).", "r²SCAN+rVV10 single point in our DFT code, 2 runs (120 to 136 atoms): 152 to 222 s each on 60 vCPUs (AMD EPYC).", "r²SCAN+rVV10 single points on the whole and its two parts in our DFT code, 2 runs (120 to 136 atoms): 161 to 205 s each on 60 vCPUs (AMD EPYC)."]}